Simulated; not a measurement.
{"formula": "MgPuF6", "space_group": "Fm-3m", "property": "magnetic ground state among collinear orders", "method": {"name": "r²SCAN", "program": "dft", "known_error": "On compounds of Ce, Yb and the actinides in our tests, it told rightly whether a magnet has a net moment or is an antiferromagnet in 29 of 41, and gave moments to 30 of 43 that have no magnetic order."}, "notes": ["The moments are spins alone, and a site's is that within a sphere whose radius is about 0.4 of its atom's shortest bond.", "The values with spin–orbit coupling rest on a further run, with no atom moved and the spins started along c. All the others leave it out. A small change in an actinide's spin doesn't show that the coupling matters little.", "A partly filled 5f shell has several states in r²SCAN, and a calculation can end in one that is up to 0.1 eV per atom above the lowest, with another gap and another ranking of the magnetic orders.", "The moments on plutonium are the spins alone, without the orbital moment, which opposes the spin and is usually as large or larger. The real moments on plutonium, and their order, may be quite different, or they may vanish.", "r²SCAN puts the filled 5f levels of plutonium too high and the empty ones too low, so the real gap may be much wider than r²SCAN's, as it was by 1.5 to 2 eV in our tests of three dioxides.", "With spin–orbit coupling a gap in r²SCAN is usually too narrow, so it needn't be nearer the real one than the gap without."], "caution": "Some of these results are doubtful; see the notes after them.", "values": {"magnetic_order": "ferromagnetic", "kind_of_order_is_decided_in_this_method": false, "net_moment_μB_per_formula_unit": 4.0, "magnetisation_T": 0.33, "site_moments_μB": {"Pu": 3.5}, "with_spin_orbit": {"sizes_of_spin_moments_μB": {"Pu": 3.34}, "net_spin_moment_μB_per_formula_unit": 3.85}, "without_it_on_the_same_k_points": {"sizes_of_spin_moments_μB": {"Pu": 3.5}, "net_spin_moment_μB_per_formula_unit": 4.0}, "list_of_orders_from_another_structure_or_filling": [{"order": "spins opposed in half of the Pu–Pu pairs at 5.84 Å", "energy_meV_per_magnetic_atom": -0.2}, {"order": "parallel spins", "energy_meV_per_magnetic_atom": 0}, {"order": "spins opposed in 2/3 of the Pu–Pu pairs at 5.84 Å", "energy_meV_per_magnetic_atom": 0.1}]}, "structure": {"cell": {"a": 8.281}, "sites": [["Mg", "4a", 0, 0, 0], ["Pu", "4b", 0.5, 0.5, 0.5], ["F", "24e", 0.2393, 0, 0]], "relaxed_in": "r²SCAN", "starting_structure": "a calculated one from the Open Quantum Materials Database"}, "ground_state": {"method": "r²SCAN", "program": "dft", "energy_above_hull_meV_per_atom": 58}, "notes_on_the_results": {"notes": ["By their coarse meshes of k-points, the list's energies can be several meV off.", "The runs in the list of orders had another structure, spin state or filling of the orbitals than the ground state, so their energies don't measure the coupling of its spins.", "The lowest orders that were compared lie within 1 meV per magnetic atom of each other, so in this method the crystal would order only below about 10 K, if at all, unless other pairs of spins couple more strongly.", "The magnetic order is undecided, since the lowest states are too close to rank with confidence. One of them has opposed spins and no net moment, and the values are for another.", "This is the lowest state found from three collinear starts. The list's distances and energies, per Pu, are from rougher runs with fewer k-points, on the structure to which parallel spins first relaxed. With the two compared states relaxed and with the full k-points, the best other state lies 0.3 meV per Pu higher. The gap depends on the order: in r²SCAN and on the same k-points, another state, with opposed spins and no net moment, has a gap that is 0.09 eV wider.", "Parallel spins gain 199 meV per Pu by a distortion that changes the crystal's symmetry, to which an opposed order led, and the comparison allows for that. Much of that gain may come from another filling of the f orbitals, and not from the atoms' moves.", "A distortion to a lower symmetry strains the crystal by up to 2.5% and shifts atoms by up to 0.03 Å, which is averaged out in the structure that is given."]}}